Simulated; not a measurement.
{"formula": "La2In5Sn", "space_group": "Pbam", "property": "plasma frequency and Fermi velocity", "method": {"name": "r²SCAN", "program": "The DFT code and BoltzTraP2 26.3.1", "known_error": "In our tests on 28 metals, its plasma frequencies missed the measured ones by 13% in the median and were mostly too high, most of all in the magnets Fe and FeSn, at 1.7 and 2.6 times the measured."}, "notes": ["BoltzTraP2 interpolated the bands from 10730 irreducible k-points. The sums over the Fermi surface are at 300 K, without spin–orbit coupling. The plasma frequency is Drude's, unscreened. All electrons are taken to have one mean free path λ, which isn't calculated. Correlations that make electrons heavier are left out."], "values": {"plasma_frequency_eV": 4.8, "rms_fermi_velocity_1e5_m_per_s": 7.37, "resistivity_times_mean_free_path_1e-16_ohm_m2": 17.2, "lowest_plasma_frequency_eV": 4.65, "highest_plasma_frequency_eV": 4.96, "resistivity_times_mean_free_path_along_best_axis_1e-16_ohm_m2": 16.7, "resistivity_times_mean_free_path_along_worst_axis_1e-16_ohm_m2": 17.6}, "structure": {"cell": {"a": 6.79, "b": 13.538, "c": 4.736}, "sites": [["La", "4g", 0.2398, 0.378, 0], ["In", "2b", 0, 0, 0.5], ["In", "4g", 0.2385, 0.1285, 0], ["In", "4h", 0.0093, 0.7508, 0.5], ["Sn", "2d", 0, 0.5, 0.5]], "relaxed_in": "r²SCAN", "starting_structure": "a calculated one from the Alexandria database"}, "ground_state": {"method": "r²SCAN", "program": "dft", "energy_above_hull_meV_per_atom": 1, "magnetic_order": "none"}, "notes_on_the_results": {"notes": ["The plasma frequency is 4.96 eV along a, 4.78 along b and 4.65 along c, with a root mean square of 4.80. On their own k-mesh, these sums have 0.44 states per eV and atom at the Fermi level.", "The resistivity times λ is 16.7 × 10⁻¹⁶ Ω m² along a, 17.5 along c and 17.6 along b, with a harmonic mean of 17.2."]}, "run_times": {"this_property": ["r²SCAN single point with band energies, 21 runs (16 atoms, 96 k-points): from 14 s (bands at 42 k-points) to 3.1 min (bands at 1,533 k-points) on 16 vCPUs (AMD EPYC), summing to 31 min.", "BoltzTraP2, band interpolation and Boltzmann transport, 5 runs (16 atoms, 8 bands): from 4 s (42 irreducible k-points) to 16 s (1,525 irreducible k-points) on 4 vCPUs (AMD EPYC), summing to 42 s.", "BoltzTraP2, band interpolation and Boltzmann transport, 2 runs (16 atoms, 8 bands): 84 s (4,060 irreducible k-points) and 9.5 min (10,730 irreducible k-points) on 32 vCPUs (AMD EPYC).", "Together these used 14 vCPU-hours."]}}